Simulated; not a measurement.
{"formula": "Ca3In2", "space_group": "C2/c", "property": "orbital make-up of the electronic states", "method": {"name": "r²SCAN, with Löwdin's projections of the states", "program": "our DFT code", "known_error": "In our tests on 61 crystals, our DFT code and VASP agreed within 0.05 eV on a centre and 1 point on a share nine times in ten, but another choice of orbitals often changes a share by 10 to 60% of itself, and typically moves a centre by 0.1 eV, or by 0.3 for an early metal's d and 0.7 for a metal's p."}, "notes": ["Our DFT code projects the states on free atoms' orbitals, made orthogonal by Löwdin's method, and our own script averages over energy, so counts and shares are approximate.", "A shell's centre is the mean energy of the middle 80% of its filled states, over all its element's atoms, and its marks are the means around their 10% and 90% points. Its count includes its share of the bonds, so a formally empty shell has one too.", "Energies are from the Fermi level, and states are counted down to −17 eV. A shell may have gaps between its marks, so its centre is a mean and needn't be a level. Weight in a distant band can pull a mark far out, and the centre too.", "Densities of states are of both spins, and are converged to about 5%, except beside narrow peaks and in dips. Those at the Fermi level are averaged over about 0.1 eV, so beside a steep edge they take in its tail.", "The rest of the states lies in shells that aren't named, such as most elements' outer s, or in no orbital, as between the atoms. Most metals' empty p shells aren't projected on, so their neighbours' counts and shares take in part of that weight.", "The empty d shell of Ca is projected on for the shares, and not for the counts.", "The d shell of Ca is wide enough to take in part of the neighbours' states, so its weight at the Fermi level can be too high.", "These states are calculated without spin–orbit coupling, which would split In 5p."], "structure": {"cell": {"a": 8.875, "b": 8.55, "c": 8.754, "beta": 110.02}, "sites": [["Ca", "4e", 0, 0.1795, 0.25], ["Ca", "8f", 0.2012, 0.4546, 0.9735], ["In", "8f", 0.1016, 0.2098, 0.6519]], "relaxed_in": "r²SCAN", "starting_structure": "a calculated one from the Open Quantum Materials Database"}, "values": {"filled_shells": {"In 5s": {"electrons_per_atom": 1.5, "centre_eV": -5.24, "lower_mark_eV": -6.6, "upper_mark_eV": -2.4}, "In 5p": {"electrons_per_atom": 3.2, "centre_eV": -1.31, "lower_mark_eV": -3.6, "upper_mark_eV": -0.3}}, "states_at_the_fermi_level_per_eV_per_atom": 0.58, "mean_states_per_eV_per_atom_in_ranges_from_the_fermi_level": {"−1.5 to 0 eV": 0.68, "−0.3 to 0 eV": 0.7, "0 to 0.3 eV": 0.42, "0 to 1.5 eV": 0.63}, "shares_at_the_fermi_level_percent": {"In 5p": 50, "Ca 3d": 40, "In 5s": 2, "the rest": 7}, "states_at_the_fermi_level_per_eV_per_atom_of_its_element": {"Ca 3d": 0.39, "In 5s": 0.032, "In 5p": 0.73}}, "ground_state": {"method": "r²SCAN", "program": "our DFT code", "energy_above_hull_meV_per_atom": 16, "magnetic_order": "none"}, "notes_on_the_results": {"notes": ["Within 1.5 eV of the Fermi level the density of states, per eV and atom and averaged over about 0.1 eV, is highest (1.08) at +1.10 eV. Within 1.5 eV of the Fermi level it is lowest (0.35) at +0.30 eV."]}, "run_times": {"this_property": ["Our DFT code, r²SCAN single point with density of states, 2 runs (10 atoms, 180 k-points, 968-point k-mesh for the density of states): 40 to 60 s each on 16 vCPUs.", "Of these, the runs added for the analysis of the shells (methods run: r²SCAN) used 16 vCPU-minutes.", "Of these, the runs added for the analysis of the Fermi level (methods run: r²SCAN) used 11 vCPU-minutes.", "A calculation may also rest on runs that weren't added for it."]}}